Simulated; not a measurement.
{"material": "amorphous Si₆₄Mg₃₆ oxide", "family": "silicate glasses and oxynitrides", "design": {"base": "Si", "second": "Mg", "second_percent": 36, "third": null, "third_percent": 0, "fourth": null, "fourth_percent": 0, "nitrogen": 0}, "nominal_atomic_percent": {"Mg": 13.64, "O": 62.12, "Si": 24.24}, "method": "One cell of this glass, which learned potentials quenched from the melt and DFT then relaxed. One cell's values scatter about the glass's. Springs kept the hot anions from pairing. So fast a quench leaves more disorder than a real glass has, and the composition may really crystallise or unmix. VASP then calculated the cells in r²SCAN+rVV10 at one k-point, without spin. A cell counts as relaxed if no force is over 0.15 eV/Å. A learned potential proposes how the ions follow a strain or a field, and directions in which it slides are pinned. That can leave one cell's modulus a fifth too high. The moduli are Voigt's averages, an upper bound. Neighbours are counted within 1.32 times the cation's usual distance to its three nearest anions, and their means are over the cations. The mean bond length averages each kind of bond's median. The formation energy is from the elements' crystals and molecules, whose runs had their own cutoff and k-meshes, with no correction. The electrons' responses are plain r²SCAN's. The spectrum is of independent electrons on a finer mesh, with the empty bands raised by HSE06's shift. Tauc's line is fitted where α is 30,000 to 200,000 per cm, and no gap is given where it ends well below the cells' lowest transitions. The index is at 633 nm, from ε∞ in a finite field, with that spectrum's dispersion.", "check_against_measurements": {"summary": "Against measurements on dense films and bulk glasses of oxides and oxynitrides, this method's mean error, and its root-mean-square error in a change, were: density 1% low and 5% (45 cases); Young's modulus 18% low and 21% (29 cases); index 1% high and 3% (34 cases); dielectric constant κ 3% low and 37% (76 cases); Tauc gap 13% low and 23% (31 cases, and 1 with no value). Over amorphous materials of all sorts, they were 1% high and 2% for 50 bond lengths, and 1% high and 13% for 53 coordination numbers. No formation energy or thermal conductivity was compared.", "properties": {"density": {"bar": "met", "least_change_taken_as_resolved": "12%"}, "Young's modulus": {"bar": "missed, with an error in a change of 21% (23% among films), against a bar of 11% and 64% for predicting no change", "least_change_taken_as_resolved": "26%"}, "refractive index": {"bar": "missed, with an error in a change of 4.1% among films, against a bar of 3.5% and 19% for predicting no change", "least_change_taken_as_resolved": "7%"}, "dielectric constant κ": {"bar": "missed, with an error in a change of 37% (45% among films), against a bar of 15% and 90% for predicting no change", "least_change_taken_as_resolved": "57%"}, "Tauc gap": {"bar": "missed, with an error in a change of 23%, against a bar of 9% and 39% for predicting no change", "least_change_taken_as_resolved": "26%"}, "mean bond length": {"bar": "missed, with an error in a change of 2.7% among films, against a bar of 2% and 22% for predicting no change", "least_change_taken_as_resolved": "4%"}, "mean coordination number": {"bar": "missed, with an error in a change of 13% (15% among films), against a bar of 10% and 69% for predicting no change", "least_change_taken_as_resolved": "17%"}}}, "atoms_in_the_cell": {"Mg": 14, "O": 62, "Si": 24}, "density_g_per_cm3": 2.516, "youngs_modulus_gpa": 77.097, "mean_coordination": 4.211, "mean_bond_length_angstrom": 1.779, "formation_energy_ev_per_atom": -2.956, "bulk_modulus_gpa": 51.148, "shear_modulus_gpa": 30.869, "failures": [], "structure_from_the_learned_potential": {"cubic_cell_side_angstrom": 11.01, "positions_angstrom": {"Mg": [[6.316, 10.396, 9.982], [10.163, 8.071, 10.674], [5.735, 7.425, 8.753], [5.317, 7.419, 5.906], [2.178, 10.884, 6.282], [8.673, 7.698, 4.804], [8.777, 10.052, 3.203], [8.447, 1.633, 4.436], [10.735, 7.208, 7.927], [5.456, 0.084, 5.618], [2.768, 7.821, 4.39], [4.171, 4.671, 8.016], [2.119, 9.333, 1.312], [2.718, 6.466, 9.836]], "O": [[8.595, 4.224, 10.269], [2.389, 4.589, 9.168], [6.366, 9.6, 6.395], [10.217, 6.756, 6.082], [3.878, 0.658, 6.706], [7.268, 8.836, 3.635], [8.396, 4.955, 1.732], [1.272, 2.092, 2.709], [3.708, 1.605, 3.665], [5.257, 0.61, 9.0], [7.043, 4.04, 6.025], [2.533, 4.243, 6.413], [7.806, 10.751, 8.466], [4.687, 8.302, 4.287], [10.465, 1.473, 1.035], [8.285, 5.357, 7.841], [0.615, 0.201, 9.85], [10.997, 4.134, 5.732], [1.656, 2.01, 5.328], [7.47, 2.43, 8.133], [1.774, 7.215, 8.182], [5.434, 8.674, 10.252], [6.754, 1.547, 5.685], [10.72, 8.917, 8.981], [2.302, 8.904, 5.987], [9.818, 0.03, 4.662], [10.485, 6.696, 1.55], [3.121, 7.944, 0.261], [9.785, 6.52, 9.577], [3.147, 10.808, 1.857], [5.476, 1.235, 1.641], [9.023, 9.418, 6.525], [0.313, 10.678, 7.068], [5.23, 10.674, 3.699], [1.557, 8.142, 2.886], [5.309, 6.645, 1.028], [0.866, 2.759, 7.793], [1.396, 6.051, 4.764], [7.808, 2.39, 1.048], [9.911, 5.606, 3.802], [5.21, 9.029, 1.812], [5.055, 2.859, 7.453], [4.594, 5.775, 9.727], [9.916, 8.47, 3.434], [3.058, 2.08, 8.899], [9.283, 1.124, 6.901], [2.715, 3.991, 3.862], [5.689, 5.82, 7.387], [10.895, 4.089, 1.717], [4.23, 8.008, 7.588], [7.426, 10.843, 0.441], [3.877, 6.159, 5.168], [6.185, 4.241, 0.399], [0.831, 2.731, 10.319], [9.742, 2.602, 3.459], [7.476, 8.176, 8.315], [7.088, 6.276, 10.067], [2.243, 9.788, 8.361], [9.477, 1.537, 9.563], [7.264, 6.683, 5.617], [7.747, 0.627, 2.932], [0.098, 9.062, 1.038]], "Si": [[8.503, 1.225, 8.336], [5.754, 5.674, 10.848], [10.85, 5.65, 5.128], [4.341, 0.534, 2.567], [1.197, 3.252, 6.324], [0.03, 8.088, 2.359], [4.307, 1.425, 8.086], [8.466, 5.612, 9.424], [10.766, 2.531, 2.277], [2.741, 5.118, 5.017], [7.587, 9.442, 7.401], [10.814, 1.482, 10.475], [9.886, 10.782, 6.212], [5.706, 9.095, 3.361], [4.731, 8.122, 0.568], [2.347, 2.412, 3.826], [1.817, 3.103, 9.11], [7.768, 3.907, 0.632], [6.583, 2.696, 6.788], [7.126, 5.523, 6.703], [9.918, 5.28, 2.194], [7.109, 0.973, 1.494], [2.691, 8.394, 7.501], [0.676, 10.135, 8.655]]}}, "structure_relaxed_by_dft": {"cubic_cell_side_angstrom": 10.981, "positions_angstrom": {"Mg": [[6.302, 10.371, 9.965], [10.105, 8.072, 10.633], [5.729, 7.399, 8.722], [5.315, 7.408, 5.885], [2.178, 10.872, 6.248], [8.66, 7.697, 4.793], [8.783, 10.038, 3.189], [8.419, 1.638, 4.439], [10.691, 7.199, 7.905], [5.442, 0.072, 5.612], [2.768, 7.801, 4.367], [4.144, 4.685, 7.985], [2.102, 9.321, 1.277], [2.684, 6.45, 9.817]], "O": [[8.581, 4.189, 10.229], [2.375, 4.578, 9.142], [6.348, 9.546, 6.366], [10.177, 6.758, 6.066], [3.877, 0.645, 6.701], [7.272, 8.821, 3.617], [8.362, 4.941, 1.713], [1.263, 2.077, 2.714], [3.702, 1.593, 3.669], [5.258, 0.638, 9.006], [7.024, 4.028, 5.994], [2.507, 4.235, 6.411], [7.774, 10.725, 8.434], [4.685, 8.256, 4.248], [10.428, 1.449, 1.057], [8.282, 5.337, 7.808], [0.632, 0.2, 9.847], [10.946, 4.13, 5.729], [1.646, 2.0, 5.331], [7.453, 2.444, 8.117], [1.756, 7.193, 8.144], [5.431, 8.649, 10.21], [6.735, 1.526, 5.689], [10.677, 8.907, 8.948], [2.302, 8.891, 5.959], [9.824, 0.046, 4.639], [10.453, 6.678, 1.542], [3.111, 7.929, 0.254], [9.771, 6.499, 9.56], [3.139, 10.778, 1.851], [5.473, 1.22, 1.637], [9.004, 9.408, 6.496], [0.329, 10.666, 7.057], [5.215, 10.637, 3.698], [1.572, 8.113, 2.847], [5.305, 6.629, 1.023], [0.83, 2.749, 7.791], [1.382, 6.039, 4.75], [7.798, 2.37, 1.04], [9.869, 5.593, 3.79], [5.216, 9.021, 1.789], [5.029, 2.862, 7.436], [4.568, 5.776, 9.695], [9.912, 8.455, 3.431], [3.022, 2.056, 8.874], [9.264, 1.131, 6.881], [2.708, 3.98, 3.862], [5.686, 5.808, 7.37], [10.87, 4.076, 1.71], [4.224, 7.984, 7.562], [7.433, 10.786, 0.45], [3.865, 6.147, 5.181], [6.155, 4.206, 0.383], [0.815, 2.728, 10.318], [9.705, 2.62, 3.466], [7.479, 8.142, 8.294], [7.07, 6.238, 10.03], [2.25, 9.755, 8.354], [9.448, 1.516, 9.552], [7.254, 6.674, 5.592], [7.727, 0.627, 2.945], [0.083, 9.049, 1.024]], "Si": [[8.479, 1.229, 8.316], [5.731, 5.647, 10.813], [10.805, 5.643, 5.116], [4.336, 0.529, 2.565], [1.171, 3.243, 6.324], [0.038, 8.065, 2.343], [4.292, 1.427, 8.08], [8.456, 5.585, 9.395], [10.73, 2.522, 2.284], [2.726, 5.109, 5.016], [7.574, 9.411, 7.377], [10.782, 1.471, 10.468], [9.88, 10.766, 6.191], [5.707, 9.068, 3.34], [4.723, 8.103, 0.557], [2.34, 2.402, 3.828], [1.796, 3.093, 9.101], [7.74, 3.883, 0.617], [6.557, 2.696, 6.774], [7.119, 5.51, 6.676], [9.882, 5.262, 2.184], [7.107, 0.957, 1.496], [2.684, 8.372, 7.473], [0.685, 10.115, 8.641]]}}, "run_times": ["melt and quench on the learned potential PET-MAD-S 1.6 (with VASP's single points, to correct its pressure), 6 runs (98 to 100 atoms): 4,746 to 7,143 s each on 4 vCPUs (AMD EPYC).", "r²SCAN+rVV10 relaxation in VASP, 6 runs (98 to 100 atoms): 171 to 819 s each on 16 vCPUs (AMD EPYC, Intel Xeon).", "r²SCAN response to a field in VASP, 4 runs (98 to 100 atoms): 760 to 1,241 s each on 16 vCPUs (AMD EPYC).", "r²SCAN response to a field in VASP (again, by damped steps, as the Born charges had missed their sum rule) (100 atoms): 1,289 s on 16 vCPUs (AMD EPYC).", "r²SCAN+rVV10 force constants in VASP, 4 runs (98 to 100 atoms): 394 to 648 s each on 16 vCPUs (AMD EPYC, Intel Xeon).", "r²SCAN+rVV10 elastic constants in VASP, 6 runs (98 to 100 atoms): 573 to 1,010 s each on 16 vCPUs (AMD EPYC, Intel Xeon).", "HSE06 levels in VASP, 4 runs (98 to 100 atoms): 91 to 187 s each on 16 vCPUs (AMD EPYC, Intel Xeon).", "r²SCAN optical spectrum in VASP, 4 runs (98 to 100 atoms): 299 to 657 s each on 16 vCPUs (AMD EPYC, Intel Xeon)."]}